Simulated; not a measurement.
{"formula": "HfAs2O7", "space_group": "P2_1/c", "property": "point defect", "of": {"defect": "F on O's site", "site": ["O", "4e", 0.4621, 0.0665, 0.3649]}, "method": {"name": "r²SCAN supercell at one k-point, searched from several starting structures in PBEsol, corrected for its size, and set against HSE06's band edges", "program": "VASP 6.6.1, with our DFT code for the band edges and the permittivity, and pydefect 0.10.1 for the correction"}, "notes": ["The remaining notes are on the crystal's structure and ground state.", "The gap in r²SCAN is typically 20 to 30% too narrow, by our tests."], "caution": "Some of these results are doubtful; see the notes after them.", "structure": {"cell": {"a": 5.423, "b": 13.27, "c": 10.186, "beta": 121.48}, "sites": [["Hf", "4e", 0.1314, 0.1531, 0.345], ["As", "4e", 0.2828, 0.6865, 0.5653], ["As", "4e", 0.3901, 0.0204, 0.69], ["O", "4e", 0.0191, 0.6768, 0.3828], ["O", "4e", 0.1395, 0.5282, 0.2186], ["O", "4e", 0.1822, 0.7457, 0.1666], ["O", "4e", 0.2676, 0.1197, 0.5729], ["O", "4e", 0.3294, 0.5623, 0.6314], ["O", "4e", 0.4036, 0.2233, 0.9112], ["O", "4e", 0.4621, 0.0665, 0.3649]], "relaxed_in": "r²SCAN", "starting_structure": "a guess, made by putting other elements into another crystal's structure, and relaxing or resizing it with learned potentials"}, "values": {"host_band_gap_eV": 6.24, "stable_charges": [1, -1], "transition_levels": [{"charges": "+1/-1", "above_valence_band_eV": 3.22, "below_conduction_band_eV": 3.03}], "formation_energy_with_fermi_level_at_valence_band_top_eV": {"+1": -1.97, "0": 1.82, "-1": 4.47}, "formation_energy_with_fermi_level_in_mid_gap_eV": 1.15, "growth_for_these_energies": {"favours_the_defect": "most", "chemical_potentials_from_elements_at_0_K_eV": {"F": -2.59, "O": -1.11}, "in_equilibrium_with": ["solid As₂O₃ from the Materials Project", "solid HfF₄ from the Materials Project"]}}, "ground_state": {"method": "r²SCAN", "program": "our DFT code", "energy_above_hull_meV_per_atom": 0, "magnetic_order": "none"}, "notes_on_the_results": {"notes": ["Charges from +1 to −1 were calculated, in a supercell of 80 atoms whose images lie 10.2 Å apart. There, at one mean-value k-point, away from Γ, VASP relaxed 14 defect structures with PBEsol, and then, with r²SCAN, the best at each charge that the defect held. A relaxation stops, often at its first step in the second functional, once it is predicted to gain under 4 meV more in the first or 8 meV in the second, and that gain is counted. One that runs out of steps may have up to 50 meV left. The size correction (after Kumagai and Oba) uses a static permittivity of 8.0 to 8.5 by axis. Of three sites it is on the one that is lowest at a charge of +1, by 0.01 and 0.02 eV in PBEsol. Its other charges were started only there, and on another site its levels may differ. Of the seven sites that O has, only three were calculated.", "Aligned by the mean electrostatic potential, HSE06's valence-band top lies 0.82 eV below r²SCAN's, and its conduction-band bottom 0.47 eV above r²SCAN's, whose gap is 4.95 eV with the supercell's settings. These values leave out spin–orbit coupling, which hardly changes the ground state's gap. Unless it is said below, a deep level stays put while those edges move, so its depth changes by that edge's shift.", "The level (+1/−1) takes more than one electron at once (negative U), and there the charge 0 lies 0.57 eV higher.", "At a charge of +1, it has 1 As at 1.78 Å and 1 Hf at 2.29 Å, where O had 1 As at 1.66 Å and 1 Hf at 2.05 Å. At a charge of −1, it has 1 Hf at 1.90 Å, where O had 1 As at 1.66 Å and 1 Hf at 2.05 Å (of which 1 As is now 3.37 Å away), and one As atom has moved 1.6 Å away from the defect's site.", "F₂ and O₂ are taken as no richer than at 1000 K and 1 bar, and all else is at 0 K. With the Fermi level less than 1.97 eV above the valence-band top, or less than 1.78 eV below the conduction-band bottom, its energy is below zero, so it would form until it had pushed the Fermi level back.", "Only the nearest neighbours are listed, so longer bonds may be left out. HSE06 often makes so wide a gap too narrow, by a few tenths of an eV or, in the widest, by over 2 eV, so levels may lie further from one edge or both than is given, and one just inside the true gap may be missed. The edges' error also passes into the formation energies of charged states, and of those with a shallow or localised carrier."], "on_the_method": {"known_error": "Twenty donors' levels were 0.15 eV from measured ones on average, but the seven deeper than 0.1 eV were 0.4 off and the worst 1.4; formation energies were 0.5 eV off for Schottky and Frenkel pairs, nearly all in halides, and a like calculation of neutral oxygen vacancies was 0.8 eV off."}}, "run_times": {"this_property": ["Our DFT code, r²SCAN single point (40 atoms, 24 k-points): 13 s on 16 vCPUs (AMD EPYC).", "Our DFT code, HSE06 single point (40 atoms, 12 k-points): 2.5 min on 32 vCPUs (AMD EPYC).", "Our DFT code, r²SCAN single point with band energies (40 atoms, 40 k-points, bands at 4 k-points): 18 s on 16 vCPUs (AMD EPYC).", "Our DFT code, r²SCAN DFPT Γ-point phonons, permittivity and Born charges with their ground state (40 atoms, 24 k-points, further k-points of its own for the field's response): 3.9 min on 16 vCPUs (AMD EPYC).", "pydefect, finite-size charge corrections, 13 runs: 2 to 3 s each on 4 vCPUs (AMD EPYC), summing to 34 s.", "Its runs, timed or not, include those on the perfect crystal, and any on an element, but not those behind its hull of competing phases."]}}